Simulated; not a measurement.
{"material": "amorphous SiO₂/largely crystalline HfO₂ with an oxide layer of 50% Ac and 50% Ge", "family": "dipole layers between amorphous silica and largely crystalline hafnia", "design": {"dopant": "Ge", "codopant": "Ac", "share": 50}, "added_cations_1e14_per_cm2": {"Ac": 3.63, "Ge": 3.63}, "method": "Learned potentials made this structure. NEP89 quenched the two films, and PET-MAD relaxed them, and then, with every mass set to 25 u, melted the middle of the stack at 5000 K, held it at 3200 K for 4.5 ps, cooled it to 1400 K in 9 ps and then to 100 K, and relaxed it. r²SCAN at 500 eV (PAW, Γ point, dipole correction) then relaxed it for up to 12 steps, towards 0.12 eV/Å. Atoms tagged 0 stayed where the potentials put them, and those tagged 2 moved as one body. The undoped stacks' and crystalline oxides' values were calculated beforehand in the DFT code, with the same PAW files. A threshold shift is the vacuum step of a blank, which is the same stack with a layer of HfO₂, less this stack's.", "check_against_measurements": "This method missed its check: for six elements, differences between mean shifts were 0.32 V off, where 0.25 was allowed and predicting no change gives 0.44. That supports a large change's direction, and not its size. The other quantities are unchecked. No measured shift was compared for Ac. No measured shift was compared for Ge.", "limits": "There is no silicon channel, gate metal or fixed charge, and the layer was put at the interface by hand. The potentials have no explicit long-range electrostatics. PET-MAD's energies favour large dipoles more than r²SCAN's do, so it probably exaggerates differences between layers. The slab's free faces can set its gap. The melt's height is fixed by an assumed volume for each oxide, which the added thickness mostly repeats.", "note": "This is one small glass. Its step scatters from glass to glass by 0.6 to 1.2 V, depending on the layer, so only the mean of many is a prediction. A state's shares are as the DFT code divides it among the atoms, and another division would give other shares.", "zero_of_the_shifts": "The blank only adds HfO₂ to HfO₂, which should shift nothing, yet its vacuum step lies 0.26 ± 0.05 V from that of the stack with no layer, for an unknown cause. So the zero of these shifts is unsure by about that much, and those from the blank were mostly more negative than the measured ones.", "threshold_shift_of_all_cells_V": {"mean": -0.442, "standard_error": 0.082, "cells": 124, "mean_from_the_stack_with_no_layer": -0.177}, "r2SCAN": {"vacuum_step_hafnia_less_silica_eV": -2.83, "slab_gap_eV": 2.92, "highest_filled_state_shares": {"O": 0.95, "Si": 0.03, "Hf": 0.0, "Ac": 0.01, "Ge": 0.0}, "lowest_empty_state_shares": {"O": 0.41, "Si": 0.0, "Hf": 0.57, "Ac": 0.0, "Ge": 0.02}, "threshold_shift_V": 0.906, "largest_force_left_eV_per_angstrom": 0.04, "dopants": {"Ac": {"effective_coordination_number": 5.54, "oxygen_bond_angstrom": 2.546, "share_of_its_oxygens_on_Si": 0.52, "share_of_its_oxygens_on_Hf": 0.39}, "Ge": {"effective_coordination_number": 3.89, "oxygen_bond_angstrom": 1.759, "share_of_its_oxygens_on_Si": 0.36, "share_of_its_oxygens_on_Hf": 0.36}}, "Si_O_Si_bridges": 39, "oxygens_on_one_Si": 17, "O_O_bonds": 0}, "structure_from_the_learned_potentials": {"cell_angstrom": [10.5, 10.5, 30.0], "elements": "O O O O O Si O Si O O O O Si O Si O Si O Si O O O O Si O Si Si Si O Si O O O Si O Si Si O Si Si O O Si O O Si O Si O O O O O O O Si Si O O O O Si O O O O O O Si O O Si O O O O Hf O Hf Hf Hf Hf O O O O O O O Hf O O O O O O Hf O Hf Hf O O O O O O Hf O O O O Hf O Hf O O O Hf O Hf O O O O Hf O O O O O Hf Hf Hf O O Hf Hf O O Hf O Hf Hf Hf O Ac O O O O O O O Ge O O Ge O O Ac Ac Ac O O Ge Ge", "tags": "1110100010101001100111111110100100011111110100100011001110100000010000101121112222212122212111212212111121221121212122222211221222121111121121121111111111111111111111", "positions_angstrom": [[4.995, 1.382, 10.814], [2.616, 7.601, 10.091], [7.544, 6.815, 9.911], [7.817, 4.798, 8.244], [2.524, 2.568, 12.118], [1.522, 1.25, 6.493], [5.402, 3.393, 7.987], [4.64, 0.647, 6.624], [5.655, 0.072, 15.989], [2.52, 8.545, 5.673], [4.107, 4.426, 10.033], [1.077, 5.396, 6.974], [4.363, 0.639, 9.644], [9.558, 6.74, 8.205], [8.636, 4.002, 7.087], [9.574, 0.993, 9.692], [3.576, 7.238, 11.371], [3.071, 0.876, 6.379], [10.462, 2.067, 8.846], [7.112, 7.885, 12.296], [3.268, 8.501, 12.379], [0.754, 9.727, 11.018], [6.223, 10.298, 13.376], [3.314, 5.618, 14.093], [2.806, 7.114, 14.637], [3.604, 8.396, 13.946], [5.869, 0.9, 14.536], [1.106, 8.886, 6.39], [4.69, 1.873, 14.116], [4.436, 5.568, 5.992], [0.708, 10.421, 5.93], [0.822, 2.938, 9.92], [4.964, 9.688, 5.99], [10.241, 6.297, 6.785], [1.336, 2.779, 5.887], [6.598, 8.715, 13.569], [6.583, 6.721, 11.235], [0.716, 4.385, 12.124], [7.663, 2.595, 16.145], [10.087, 0.408, 11.137], [5.084, 7.258, 10.818], [9.325, 4.98, 10.373], [2.011, 4.146, 6.52], [3.144, 9.647, 14.85], [1.316, 8.785, 8.017], [4.153, 4.334, 8.471], [7.274, 1.702, 14.856], [5.995, 3.208, 6.462], [0.04, 7.7, 6.007], [4.352, 5.691, 7.612], [9.11, 9.854, 11.942], [4.78, 5.285, 14.69], [7.597, 3.036, 6.357], [9.241, 5.176, 6.118], [3.103, 10.182, 9.66], [1.089, 2.917, 11.514], [10.387, 8.743, 12.053], [9.753, 3.099, 7.828], [10.308, 5.357, 16.201], [5.626, 4.54, 5.598], [3.855, 8.33, 7.912], [4.02, 8.399, 6.282], [4.667, 7.1, 5.546], [5.421, 1.825, 5.858], [1.115, 1.322, 8.038], [0.078, 1.686, 12.023], [2.792, 3.655, 7.873], [5.012, 0.698, 8.208], [2.661, 8.774, 8.934], [3.067, 4.83, 5.478], [10.245, 7.24, 11.457], [8.626, 5.834, 9.173], [3.038, 1.118, 16.822], [5.676, 5.046, 20.839], [2.21, 2.043, 24.521], [7.036, 10.353, 18.47], [3.846, 9.598, 20.443], [2.409, 8.321, 17.369], [7.46, 8.44, 24.094], [2.208, 5.854, 22.999], [0.46, 8.442, 24.097], [0.46, 3.19, 24.096], [7.46, 6.967, 22.706], [9.199, 0.402, 20.902], [0.459, 9.692, 22.512], [1.901, 8.538, 20.221], [0.46, 1.719, 22.706], [5.711, 7.296, 24.52], [0.46, 4.442, 22.514], [7.149, 9.104, 16.719], [9.208, 9.734, 24.467], [9.17, 9.606, 16.992], [2.286, 5.757, 20.823], [3.396, 5.918, 12.399], [9.209, 2.043, 24.52], [4.241, 2.677, 19.22], [3.96, 8.44, 24.097], [7.459, 1.718, 22.706], [3.841, 9.703, 16.766], [5.709, 5.854, 22.998], [7.957, 4.145, 15.663], [9.905, 3.811, 18.943], [7.913, 7.311, 17.286], [3.833, 5.447, 18.569], [2.209, 7.294, 24.522], [7.078, 7.888, 20.073], [5.709, 0.605, 22.996], [9.21, 7.294, 24.522], [2.243, 0.542, 20.7], [1.95, 3.29, 20.071], [3.958, 4.44, 22.515], [0.428, 9.93, 20.318], [7.459, 9.691, 22.51], [3.832, 4.379, 20.261], [3.958, 9.69, 22.513], [4.096, 0.122, 18.713], [2.207, 9.735, 24.47], [2.209, 0.605, 22.997], [0.46, 6.968, 22.707], [9.21, 0.606, 22.995], [5.709, 2.045, 24.521], [5.709, 4.486, 24.472], [5.707, 0.135, 20.811], [7.033, 2.394, 19.941], [7.459, 3.19, 24.097], [3.96, 1.718, 22.707], [9.552, 8.61, 19.679], [3.959, 6.967, 22.71], [7.457, 4.441, 22.513], [2.206, 4.485, 24.473], [8.462, 6.951, 19.162], [9.21, 5.855, 22.997], [7.565, 9.771, 20.365], [9.147, 5.588, 20.803], [1.556, 3.158, 17.296], [2.422, 1.746, 18.632], [5.845, 1.511, 18.684], [9.209, 4.484, 24.47], [0.848, 5.857, 18.625], [7.434, 4.225, 20.392], [5.71, 9.736, 24.469], [0.546, 4.666, 20.394], [2.647, 7.105, 18.966], [3.96, 3.19, 24.098], [0.628, 0.25, 15.738], [4.878, 3.542, 12.037], [4.309, 7.906, 19.664], [7.616, 8.619, 14.832], [7.378, 5.24, 18.736], [8.914, 1.955, 16.994], [9.296, 5.629, 13.552], [0.561, 0.626, 18.564], [10.302, 2.937, 14.668], [10.047, 0.617, 17.023], [0.405, 8.643, 13.553], [6.526, 5.26, 11.85], [0.381, 4.404, 17.576], [5.312, 8.212, 16.968], [6.38, 2.713, 17.154], [2.091, 2.081, 14.661], [0.378, 8.205, 15.705], [5.808, 5.742, 16.8], [5.181, 8.048, 14.081], [2.324, 4.462, 14.489], [9.974, 5.567, 11.888], [9.55, 4.429, 14.815]]}, "structure_after_r2SCAN": {"cell_angstrom": [10.5, 10.5, 30.0], "elements": "O O O O O Si O Si O O O O Si O Si O Si O Si O O O O Si O Si Si Si O Si O O O Si O Si Si O Si Si O O Si O O Si O Si O O O O O O O Si Si O O O O Si O O O O O O Si O O Si O O O O Hf O Hf Hf Hf Hf O O O O O O O Hf O O O O O O Hf O Hf Hf O O O O O O Hf O O O O Hf O Hf O O O Hf O Hf O O O O Hf O O O O O Hf Hf Hf O O Hf Hf O O Hf O Hf Hf Hf O Ac O O O O O O O Ge O O Ge O O Ac Ac Ac O O Ge Ge", "tags": "1110100010101001100111111110100100011111110100100011001110100000010000101121112222212122212111212212111121221121212122222211221222121111121121121111111111111111111111", "positions_angstrom": [[4.98, 1.421, 10.809], [2.595, 7.623, 10.096], [7.564, 6.863, 9.878], [7.817, 4.798, 8.244], [2.537, 2.693, 12.106], [1.522, 1.25, 6.493], [5.402, 3.393, 7.987], [4.64, 0.647, 6.624], [5.747, 0.269, 15.931], [2.52, 8.545, 5.673], [4.103, 4.503, 10.023], [1.077, 5.396, 6.974], [4.377, 0.64, 9.649], [9.558, 6.74, 8.205], [8.636, 4.002, 7.087], [9.544, 1.046, 9.714], [3.601, 7.327, 11.346], [3.071, 0.876, 6.379], [10.462, 2.067, 8.846], [7.128, 8.06, 12.211], [3.362, 8.632, 12.326], [0.764, 9.821, 10.976], [6.282, 10.47, 13.319], [3.251, 5.76, 14.042], [2.879, 7.29, 14.606], [3.683, 8.547, 13.894], [5.968, 1.081, 14.476], [1.106, 8.886, 6.39], [4.787, 2.061, 14.099], [4.436, 5.568, 5.992], [0.708, 10.421, 5.93], [0.833, 2.962, 9.895], [4.964, 9.688, 5.99], [10.241, 6.297, 6.785], [1.336, 2.779, 5.887], [6.658, 8.888, 13.496], [6.61, 6.841, 11.206], [0.728, 4.479, 12.072], [7.747, 2.792, 16.062], [10.096, 0.492, 11.155], [5.102, 7.336, 10.776], [9.3, 4.987, 10.378], [2.011, 4.146, 6.52], [3.245, 9.817, 14.787], [1.316, 8.785, 8.017], [4.153, 4.334, 8.471], [7.392, 1.853, 14.795], [5.995, 3.208, 6.462], [0.04, 7.7, 6.007], [4.352, 5.691, 7.612], [9.148, 9.927, 11.973], [4.714, 5.325, 14.581], [7.597, 3.036, 6.357], [9.241, 5.176, 6.118], [3.123, 10.176, 9.654], [1.101, 3.001, 11.482], [10.414, 8.804, 11.983], [9.753, 3.099, 7.828], [10.333, 5.572, 16.137], [5.626, 4.54, 5.598], [3.855, 8.33, 7.912], [4.02, 8.399, 6.282], [4.667, 7.1, 5.546], [5.421, 1.825, 5.858], [1.115, 1.322, 8.038], [0.097, 1.773, 12.026], [2.792, 3.655, 7.873], [5.012, 0.698, 8.208], [2.661, 8.774, 8.934], [3.067, 4.83, 5.478], [10.212, 7.325, 11.341], [8.626, 5.834, 9.173], [3.135, 1.327, 16.772], [5.718, 5.28, 20.783], [2.254, 2.237, 24.437], [7.077, 10.572, 18.414], [3.889, 9.824, 20.36], [2.497, 8.527, 17.301], [7.504, 8.634, 24.01], [2.252, 6.048, 22.915], [0.503, 8.636, 24.013], [0.504, 3.384, 24.012], [7.504, 7.161, 22.622], [9.243, 0.605, 20.832], [0.503, 9.886, 22.428], [1.952, 8.776, 20.104], [0.504, 1.913, 22.623], [5.754, 7.49, 24.436], [0.504, 4.636, 22.43], [7.227, 9.313, 16.642], [9.251, 9.928, 24.384], [9.206, 9.863, 16.928], [2.341, 5.985, 20.746], [3.362, 6.036, 12.366], [9.252, 2.237, 24.436], [4.296, 2.887, 19.153], [4.004, 8.634, 24.014], [7.502, 1.912, 22.622], [3.927, 9.894, 16.687], [5.753, 6.048, 22.914], [8.003, 4.341, 15.568], [9.952, 4.093, 18.85], [8.036, 7.531, 17.191], [3.907, 5.659, 18.486], [2.253, 7.488, 24.439], [7.162, 8.084, 19.994], [5.752, 0.799, 22.912], [9.253, 7.488, 24.438], [2.28, 0.76, 20.655], [2.005, 3.518, 20.001], [4.001, 4.634, 22.431], [0.47, 10.155, 20.206], [7.503, 9.885, 22.426], [3.892, 4.601, 20.152], [4.001, 9.884, 22.429], [4.18, 0.316, 18.646], [2.251, 9.929, 24.387], [2.252, 0.799, 22.913], [0.503, 7.162, 22.623], [9.253, 0.8, 22.911], [5.753, 2.238, 24.437], [5.752, 4.68, 24.389], [5.762, 0.341, 20.764], [7.065, 2.644, 19.836], [7.503, 3.384, 24.013], [4.003, 1.912, 22.624], [9.617, 8.82, 19.582], [4.003, 7.161, 22.626], [7.501, 4.635, 22.429], [2.25, 4.679, 24.389], [8.532, 7.15, 19.052], [9.253, 6.049, 22.914], [7.61, 9.964, 20.271], [9.193, 5.799, 20.735], [1.618, 3.367, 17.25], [2.482, 1.969, 18.543], [5.9, 1.737, 18.573], [9.253, 4.678, 24.386], [0.952, 6.083, 18.524], [7.472, 4.466, 20.294], [5.754, 9.93, 24.386], [0.617, 4.891, 20.295], [2.747, 7.326, 18.887], [4.003, 3.384, 24.014], [0.713, 0.442, 15.683], [4.947, 3.659, 12.011], [4.37, 8.104, 19.683], [7.675, 8.799, 14.762], [7.383, 5.48, 18.656], [8.968, 2.183, 16.974], [9.343, 5.782, 13.49], [0.621, 0.852, 18.482], [10.294, 3.069, 14.681], [10.11, 0.851, 16.926], [0.509, 8.634, 13.443], [6.604, 5.418, 11.902], [0.458, 4.633, 17.481], [5.397, 8.424, 16.941], [6.441, 2.912, 17.048], [2.157, 2.258, 14.583], [0.433, 8.376, 15.637], [5.907, 5.926, 16.563], [5.262, 8.199, 14.057], [2.16, 4.721, 14.494], [9.995, 5.662, 11.829], [9.629, 4.604, 14.75]]}, "run_times": ["melt and quench of 2 cells with the learned potential PET-MAD, 64 runs (166 atoms): 2,563 to 6,130 s each on 4 vCPUs (AMD EPYC, Intel Xeon).", "r²SCAN relaxation, 128 runs (166 atoms): 280 to 3,673 s each on 16 vCPUs (AMD EPYC, Intel Xeon).", "HSE06 single point, 4 runs (166 atoms): 729 to 1,142 s each on 16 vCPUs (AMD EPYC)."]}